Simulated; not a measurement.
{"formula": "Ti2V3Mo4", "space_group": "P-3m1", "property": "relaxed structure and formation energy", "method": {"name": "r²SCAN", "program": "dft", "known_error": "On magnetic metals in our tests, it missed measured formation enthalpies by 0.08 eV per atom and volumes by 2% on average. Its competing phases and elements may have used any of our builds. Put on one zero, their energies agreed within 0.13 meV per atom in nine of ten, but about one magnetic run in fifty ended in another state."}, "notes": ["A learned potential took the relaxation's first steps, and DFT finished it. No distortion of lower symmetry was looked for, except any that an order of spins or orbitals brings, so the crystal may be unstable against one.", "The hull is built from a list of measured and predicted phases of these elements, in the same method. Most of those were relaxed by a learned potential and then loosely by DFT, which in a few left the potential's cell as it was.", "In our tests the cohesive energies of 22 transition metals missed by 0.4 eV per atom on average, and a compound carries its elements' errors in proportion.", "The states at the Fermi level are averaged over about 0.1 eV.", "A label such as V1 counts that element's sites, in the structure's order.", "The formation energy is relative to ω-Ti (lower in r²SCAN than its usual form), bcc V and bcc Mo.", "Our list of phases has no other structure of this formula, so none was compared."], "caution": "Some of these results are doubtful; see the notes after them.", "structure": {"cell": {"a": 4.418, "c": 7.918}, "sites": [["Ti", "2d", "1/3", "2/3", 0.2224], ["V", "1a", 0, 0, 0], ["V", "2d", "1/3", "2/3", 0.5696], ["Mo", "2c", 0, 0, 0.3397], ["Mo", "2d", "1/3", "2/3", 0.888]], "relaxed_in": "r²SCAN", "before_relaxation": {"source": "a calculated one from the Alexandria database", "space_group": "P-3m1", "cell": {"a": 4.443, "c": 7.932}, "sites": [["Ti", "2d", "1/3", "2/3", 0.2218], ["V", "1a", 0, 0, 0], ["V", "2d", "1/3", "2/3", 0.5674], ["Mo", "2c", 0, 0, 0.3392], ["Mo", "2d", "1/3", "2/3", 0.8879]]}}, "values": {"formation_energy_eV_per_atom": -0.076, "energy_above_hull_meV_per_atom": 44, "cohesive_energy_eV_per_atom": 5.18, "band_gap_eV": 0.0, "states_at_fermi_level_per_eV_per_atom": 1.04, "unenhanced_sommerfeld_coefficient_mJ_per_K2_per_mol_of_atoms": 2.45, "density_g_per_cm3": 7.85, "volume_Å3_per_atom": 14.87, "magnetic_order": "antiferromagnetic", "kind_of_order_is_decided_in_this_method": false, "net_moment_μB_per_formula_unit": 0.0, "dimensions_of_bonding": 3, "is_polar": false, "nearest_neighbours_Å": {"V–Mo": 2.52, "Mo–Mo": 2.54, "Ti–Mo": 2.65}, "neighbours": {"Ti": "7 Mo (1 at 2.65, 3 at 2.70 and 3 at 2.71 Å) and 7 V (1 at 2.75, 3 at 3.04 and 3 at 3.10 Å)", "V1": "8 Mo (2 at 2.69 and 6 at 2.70 Å) and 6 Ti at 3.10 Å", "V2": "7 Mo (1 at 2.52, 3 at 2.65 and 3 at 3.13 Å), 4 Ti (1 at 2.75 and 3 at 3.04 Å) and 3 V at 2.78 Å", "Mo1": "4 Mo (1 at 2.54 and 3 at 3.12 Å), 7 V (3 at 2.65, 1 at 2.69 and 3 at 3.13 Å) and 3 Ti at 2.71 Å", "Mo2": "4 V (1 at 2.52 and 3 at 2.70 Å), 4 Ti (1 at 2.65 and 3 at 2.70 Å) and 6 Mo (3 at 3.11 and 3 at 3.12 Å)"}, "lowest_mixture_of_other_formulas": [{"formula": "V3Mo2", "space_group": "R-3m", "share_of_atoms": 0.556, "formation_energy_eV_per_atom": -0.121, "structure_is_by_analogy": true}, {"formula": "Ti3Mo2", "space_group": "R-3m", "share_of_atoms": 0.278, "formation_energy_eV_per_atom": -0.101, "structure_is_by_analogy": true}, {"formula": "TiMo2", "space_group": "I4/mmm", "share_of_atoms": 0.167, "formation_energy_eV_per_atom": -0.147, "structure_is_from": "OQMD"}], "energy_above_that_mixture_meV_per_atom": 44}, "notes_on_the_results": {"notes": ["The magnetic order is undecided, since the lowest states are too close to rank with confidence. DFT often gives a metal weak moments that the real one lacks, so this one's may not be real."]}, "run_times": {"relaxation_and_ground_state": ["The learned potential PET-OMat, first guess at the structure, which DFT may not use (9 atoms): 12 s on 4 vCPUs (AMD EPYC).", "r²SCAN single point, 13 runs (9 atoms): from 7 s (288 k-points, light settings) to 35 s (288 k-points, spin-polarised, light settings) on 4 vCPUs (AMD EPYC), summing to 3.6 min.", "r²SCAN single point, 4 runs (spin-polarised): from 13 s (18 atoms, 144 k-points, light settings) to 20 s (9 atoms, 847 k-points) on 16 vCPUs (AMD EPYC), summing to 67 s.", "r²SCAN relaxation, 3 runs (9 atoms): from 9 s (375 k-points, 6 steps) to 45 s (847 k-points, spin-polarised, 5 steps) on 16 vCPUs (AMD EPYC), summing to 68 s.", "r²SCAN single point with band energies (9 atoms, 847 k-points, bands at 202 k-points, spin-polarised): 43 s on 16 vCPUs (AMD EPYC).", "Together these used 63 vCPU-minutes."]}}